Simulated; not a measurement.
{"formula": "Sc4ZrAg3", "space_group": "P4/mmm", "property": "magnetic moments under pressure", "method": {"name": "r²SCAN, from cells of slightly less and more volume with the shape and atoms relaxed, at 0 K", "program": "dft", "known_error": "In our tests of r²SCAN on three strongly magnetic metals, the net moment's fall with pressure was within 12% of the measured one in two of them, but three times too small in YFe₂, and in 29 crystals whose d ln m/d ln V was 1 or more, another meta-GGA found no magnetic order in half, and typically differed by a factor of two in the rest."}, "caution": "The crystal's structure or ground state is in some doubt; see the notes after the results.", "values": {"log_moment_slope_with_log_volume": null, "hydrostatic_bulk_modulus_GPa": 77.3}, "structure": {"cell": {"a": 3.349, "c": 14.91}, "sites": [["Sc", "2g", 0, 0, 0.1447], ["Sc", "2g", 0, 0, 0.3823], ["Zr", "1c", 0.5, 0.5, 0], ["Ag", "1d", 0.5, 0.5, 0.5], ["Ag", "2h", 0.5, 0.5, 0.2646]], "relaxed_in": "r²SCAN", "starting_structure": "a calculated one from the Alexandria database"}, "ground_state": {"method": "r²SCAN", "program": "dft", "energy_above_hull_meV_per_atom": 25, "magnetic_order": "antiferromagnetic", "kind_of_order_is_decided_in_this_method": false}, "notes_on_the_results": {"notes": ["With 2% less and more volume (steps of 0.02 in ln V), and the shape and atoms relaxed, in the same magnetic order, the pressure changes by +1.55 and −1.54 GPa, which is a bulk modulus of 77.3 GPa. Each 1% of volume changes a by 0.37% and c by 0.26%.", "The moments are lost when squeezed, so no slope is given. From the squeezed cell to the stretched one, the integral of the spin density's size is 0.000, 0.105 and 0.131 μB per atom.", "The remaining notes are on the crystal's structure and ground state.", "The magnetic order is undecided, since the lowest states are too close to rank with confidence. DFT often gives a metal weak moments that the real one lacks, so this one's may not be real."]}, "run_times": {"this_property": ["r²SCAN relaxation in a fixed cell, 9 runs (16 atoms, 256 k-points, spin-polarised): from 41 s (2 steps) to 98 s (3 steps) on 16 vCPUs (AMD EPYC), summing to 11 min."]}}